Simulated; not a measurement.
{"formula": "Sb2Se", "space_group": "P-3m1", "property": "phonon spectrum", "method": {"name": "harmonic phonons by finite displacements in r²SCAN+rVV10", "program": "The DFT code for the forces and phonopy 4.13 for the interpolation, with our own scripts for the force constants and sums", "known_error": "In our tests on crystals that r²SCAN makes metals without moments, the entropy at 298 K was typically 2% from the measured one and at worst 13% too low (13 crystals), the highest optical frequency at Γ, without any longitudinal shift, typically 4% and at worst 14% (14), and the zone's boundary wasn't tested."}, "notes": ["The force constants are from frozen waves at 8 distinct wavevectors, on a superlattice that is at least 16 Å across. The softest waves were calculated again with more k-points.", "The electrons are smeared by 0.15 eV, which weakens any anomaly that comes from the Fermi surface.", "The sums over the modes are given whether or not the crystal survives to each temperature, and leave out anharmonicity, thermal expansion and the electrons' part.", "The k-points can move a metal's low modes far: in our tests a denser mesh raised one by half in one metal, and made a large imaginary one real in another.", "An instability that the Fermi surface causes between the calculated wavevectors could be missed, as could a weak one to a uniform strain.", "The Debye temperature is that of a Debye spectrum with the same mean frequency, and can lie far from the usual one, which rests on the sound waves.", "The dispersion's lines are in the reciprocal axes of the conventional cell, and run from Γ up to the wave that doubles the primitive cell. A point with * is interpolated, which is least sure for the lowest branches, and can make a real mode imaginary.", "The values leave out spin–orbit coupling."], "caution": "Some of these results are doubtful; see the notes after them.", "structure": {"cell": {"a": 4.173, "c": 17.314}, "sites": [["Sb", "2c", 0, 0, 0.3368], ["Sb", "2d", "1/3", "2/3", 0.1031], ["Sb", "2d", "1/3", "2/3", 0.4276], ["Se", "1a", 0, 0, 0], ["Se", "2d", "1/3", "2/3", 0.8112]], "relaxed_in": "r²SCAN+rVV10", "starting_structure": "a calculated one, made by putting other elements into a structure from the Materials Project or the Crystallography Open Database and relaxing it with the learned potential PET-OMat"}, "values": {"has_imaginary_modes": false, "highest_frequency_cm-1": 190, "optical_frequencies_at_gamma_cm-1": [22, 22, 32, 38, 38, 44, 50, 50, 78, 78, 79, 117, 117, 132, 132, 150, 154, 154, 162, 162, 163, 185, 190, 190], "frequencies_at_zone_boundary_cm-1": {"A": [14, 14, 20, 20, 20, 21, 38, 38, 47, 49, 49, 79, 79, 79, 118, 118, 132, 132, 151, 154, 154, 162, 162, 171, 187, 188, 190], "L": [33, 48, 51, 52, 61, 62, 63, 68, 68, 72, 73, 78, 95, 96, 101, 115, 120, 126, 135, 147, 149, 154, 154, 156, 165, 172, 173], "M": [34, 50, 51, 52, 59, 60, 65, 68, 68, 72, 74, 78, 95, 97, 101, 115, 120, 126, 136, 148, 149, 152, 154, 156, 167, 170, 174]}, "dispersion_cm-1": {"(ζ, 0, 0)": {"ζ = 0": [0, 0, 0, 22, 22, 32, 38, 38, 44, 50, 50, 78, 78, 79, 117, 117, 132, 132, 150, 154, 154, 161, 161, 163, 185, 190, 190], "ζ = 1/4": [30, 38, 40, 41, 41, 53, 54, 54, 62, 68, 77, 78, 82, 86, 109, 116, 128, 145, 147, 150, 153, 155, 157, 159, 168, 172, 173], "ζ = 1/2": [34, 50, 51, 52, 59, 60, 65, 68, 68, 72, 74, 78, 95, 97, 101, 115, 120, 126, 136, 148, 149, 152, 154, 156, 167, 170, 174]}, "(ζ, ζ, 0)": {"ζ = 0": [0, 0, 0, 22, 22, 32, 38, 38, 44, 50, 50, 78, 78, 79, 117, 117, 132, 132, 150, 154, 154, 161, 161, 163, 185, 190, 190], "ζ = 1/3*": [43, 57, 57, 60, 60, 62, 69, 74, 74, 83, 83, 88, 89, 97, 97, 128, 133, 133, 133, 141, 141, 151, 151, 152, 153, 157, 157], "ζ = 1/2": [34, 50, 51, 52, 59, 60, 65, 68, 68, 72, 74, 78, 95, 97, 101, 115, 120, 126, 136, 148, 149, 152, 154, 156, 167, 170, 174]}, "(0, 0, ζ)": {"ζ = 0": [0, 0, 0, 22, 22, 32, 38, 38, 44, 50, 50, 78, 78, 79, 117, 117, 132, 132, 150, 154, 154, 161, 161, 163, 185, 190, 190], "ζ = 1/4*": [10, 10, 11, 21, 21, 28, 38, 38, 46, 50, 50, 79, 79, 79, 117, 117, 132, 132, 150, 154, 154, 162, 162, 167, 186, 189, 190], "ζ = 1/2": [14, 14, 20, 20, 20, 21, 38, 38, 47, 49, 49, 79, 79, 79, 118, 118, 132, 132, 151, 154, 154, 162, 162, 171, 187, 188, 190]}}, "density_of_states": {"bin_width_cm-1": 10, "percent_of_modes": [0, 0, 1, 3, 8, 10, 9, 10, 6, 5, 3, 2, 5, 4, 7, 15, 7, 3, 1, 0]}, "mean_frequency_cm-1": 103, "mean_frequency_by_element_cm-1": {"Sb": 101, "Se": 106}, "debye_temperature_of_the_mean_frequency_K": 197, "widest_gap_cm-1": 0, "zero_point_energy_meV_per_atom": 19.1, "vibrational_free_energy_meV_per_atom": {"50 K": 17, "100 K": 10, "200 K": -20, "298 K": -62, "600 K": -235, "1000 K": -525}, "vibrational_entropy_J_per_K_mol_atoms": {"50 K": 8.7, "100 K": 20.6, "200 K": 36.1, "298 K": 45.7, "600 K": 62.9, "1000 K": 75.6}, "isochoric_heat_capacity_J_per_K_mol_atoms": {"50 K": 13.3, "100 K": 20.5, "200 K": 23.7, "298 K": 24.3, "600 K": 24.8, "1000 K": 24.9}, "isochoric_specific_heat_at_298_K_J_per_g_K": 0.226, "mean_on_site_force_constant_N_per_m": {"Sb": 91, "Se": 58}, "rms_displacement_along_one_axis_at_298_K_Å": {"Sb": 0.122, "Se": 0.12}, "rms_displacement_along_one_axis_at_0_K_Å": {"Sb": 0.043, "Se": 0.049}, "rms_displacement_by_axis_at_298_K_Å": {"Sb": {"c": 0.139, "perpendicular to c": 0.113}, "Se": {"c": 0.118, "perpendicular to c": 0.121}}}, "ground_state": {"method": "r²SCAN+rVV10", "program": "dft", "energy_above_hull_meV_per_atom": 20, "magnetic_order": "none"}, "notes_on_the_results": {"notes": ["The zone's boundary is listed only where a wave doubles the cell. The softest mode there has 67% of its kinetic energy on Sb and 33% on Se, and moves the atoms mostly perpendicular to c. Sb moves furthest.", "The spectrum has no gap wider than 6 cm⁻¹.", "It's calculated as a metal, without LO–TO splitting, so if the real crystal has a gap, the top of each band of modes may be too low.", "The remaining notes are on the crystal's structure and ground state.", "The ground state's bands, in r²SCAN+rVV10, touch or overlap only slightly, and that functional can close a real gap."]}, "run_times": {"this_property": ["r²SCAN+rVV10 single point, 74 runs: from 7 s (9 atoms, 576 k-points) to 6.9 min (36 atoms, 144 k-points) on 16 vCPUs, summing to 3.5 h.", "phonopy, phonon spectrum and thermal properties from given force constants (9 atoms): 2 s on 4 vCPUs (Intel Xeon).", "phonopy, phonon density of states from given force constants (9 atoms): 2 s on 4 vCPUs (Intel Xeon).", "phonopy, phonon dispersion from given force constants (9 atoms): 1 s on 4 vCPUs (Intel Xeon).", "Together these used 56 vCPU-hours."]}}